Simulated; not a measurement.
{"formula": "Y2AuZn7", "space_group": "P-4m2", "property": "plasma frequency and Fermi velocity", "method": {"name": "r²SCAN", "program": "The DFT code and BoltzTraP2 26.3.1", "known_error": "In our tests on 28 metals, its plasma frequencies missed the measured ones by 13% in the median and were mostly too high, most of all in the magnets Fe and FeSn, at 1.7 and 2.6 times the measured."}, "notes": ["BoltzTraP2 interpolated the bands from 1768 irreducible k-points. The sums over the Fermi surface are at 300 K, without spin–orbit coupling. The plasma frequency is Drude's, unscreened. All electrons are taken to have one mean free path λ, which isn't calculated. Correlations that make electrons heavier are left out."], "structure": {"cell": {"a": 4.128, "c": 10.576}, "sites": [["Y", "2g", 0, 0.5, 0.2554], ["Au", "1a", 0, 0, 0], ["Zn", "1b", 0.5, 0.5, 0], ["Zn", "1c", 0.5, 0.5, 0.5], ["Zn", "1d", 0, 0, 0.5], ["Zn", "2g", 0, 0.5, 0.6309], ["Zn", "2g", 0, 0.5, 0.8571]], "relaxed_in": "r²SCAN", "starting_structure": "a calculated one from the Alexandria database"}, "values": {"plasma_frequency_eV": 5.95, "rms_fermi_velocity_1e5_m_per_s": 6.9, "resistivity_times_mean_free_path_1e-16_ohm_m2": 10.1, "lowest_plasma_frequency_eV": 5.23, "highest_plasma_frequency_eV": 6.28, "resistivity_times_mean_free_path_along_best_axis_1e-16_ohm_m2": 8.82, "resistivity_times_mean_free_path_along_worst_axis_1e-16_ohm_m2": 14.1}, "ground_state": {"method": "r²SCAN", "program": "dft", "energy_above_hull_meV_per_atom": 47, "magnetic_order": "none"}, "notes_on_the_results": {"notes": ["The plasma frequency is 6.28 eV in the ab plane and 5.23 along c, with a root mean square of 5.95. On their own k-mesh, these sums have 0.51 states per eV and atom at the Fermi level.", "The resistivity times λ is 8.82 × 10⁻¹⁶ Ω m² in the ab plane and 14.1 along c, with a harmonic mean of 10.1."]}, "run_times": {"this_property": ["r²SCAN single point with band energies (10 atoms, 256 k-points, bands at 50 k-points): 41 s on 4 vCPUs (Intel Xeon).", "r²SCAN single point with band energies, 8 runs (10 atoms, 256 k-points): from 10 s (bands at 276 k-points) to 56 s (bands at 1,768 k-points) on 16 vCPUs, summing to 3.7 min.", "BoltzTraP2, band interpolation and Boltzmann transport, 5 runs (10 atoms, 7 bands): from 6 s (50 irreducible k-points) to 25 s (1,768 irreducible k-points) on 4 vCPUs (Intel Xeon), summing to 60 s.", "Together these used 66 vCPU-minutes."]}}